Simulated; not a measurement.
{"formula": "LaRu2RhGa4", "space_group": "R-3m", "property": "Bader charges", "method": {"name": "r²SCAN, with Bader's analysis of the density", "program": "our DFT code", "known_error": "In our tests on over 100 crystals, our DFT code's and VASP's mean charges of an element differed by 0.01 e in the median, and by about 0.3 e at most, in perchlorates, where our DFT code's match a calculation with all the electrons."}, "notes": ["Sites are numbered by element in the order of the structure's list, and are given only where an element's atoms differ by 0.05 e or more.", "A Bader charge is not an oxidation state: in a salt it's usually smaller, and in an alloy it also counts how the atoms share the space.", "Our own script averages the atoms' charges, and gives any maximum of the density on a bond between two like atoms of a non-metal or metalloid to those atoms.", "Electrons between the atoms, as in an electride, count as an atom's unless the density has a maximum there."], "values": {"mean_charges_e": {"La": 1.5, "Ru": -0.81, "Rh": -0.66, "Ga": 0.2}, "charges_of_unlike_sites_e": {"Ga1": 0.51, "Ga2": -0.12}, "mean_basin_volumes_Å3": {"La": 23.2, "Ru": 20.2, "Rh": 16.0, "Ga": 14.7}}, "structure": {"cell": {"a": 4.232, "c": 26.767}, "sites": [["La", "3a", 0, 0, 0], ["Ru", "6c", 0, 0, 0.2318], ["Rh", "3b", 0, 0, 0.5], ["Ga", "6c", 0, 0, 0.1322], ["Ga", "6c", 0, 0, 0.4065]], "relaxed_in": "r²SCAN", "starting_structure": "a calculated one from the Alexandria database"}, "ground_state": {"method": "r²SCAN", "program": "our DFT code", "energy_above_hull_meV_per_atom": 88, "magnetic_order": "none"}, "run_times": {"this_property": ["Our DFT code, r²SCAN single point with Bader charges (8 atoms, 722 k-points): 29 s on 4 vCPUs (Intel Xeon)."]}}